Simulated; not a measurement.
{"formula": "Rb2V3O8", "space_group": "P4bm", "property": "band gap", "method": {"name": "HSE06, without phonons or spin–orbit coupling", "program": "dft", "known_error": "In our tests on seven magnetic oxides of Ti or V, HSE06's gap was 0.9 to 2.2 eV wider than the measured one."}, "notes": ["Excitations within a partly filled d shell can absorb light far below this gap.", "The remaining notes are on the crystal's structure and ground state.", "r²SCAN+U can choose the wrong magnetic order, or give one to a crystal that really has none.", "A U can give moments to a compound with one d electron that really has none, as it does the metal SrVO₃, and VO₂, whose ions really pair."], "caution": "The crystal's structure or ground state is in some doubt; see the notes after the results.", "structure": {"cell": {"a": 8.898, "c": 5.614}, "sites": [["Rb", "4c", 0.1698, 0.6698, 0], ["V", "2a", 0, 0, 0.4695], ["V", "4c", 0.3664, 0.8664, 0.4749], ["O", "2a", 0, 0, 0.7546], ["O", "2b", 0.5, 0, 0.3594], ["O", "4c", 0.3703, 0.8703, 0.7655], ["O", "8d", 0.085, 0.1929, 0.3672]], "relaxed_in": "r²SCAN+U (U = 1 eV on V)", "starting_structure": "a calculated one from the Materials Project"}, "values": {"band_gap_eV": 3.03, "gap_type": "direct", "valence_top_at": "Γ", "conduction_bottom_at": "Γ", "least_direct_gap_eV": 3.03, "sizes_of_the_largest_moments_within_atomic_spheres_μB": {"V": 0.68}}, "ground_state": {"method": "r²SCAN+U", "program": "dft", "energy_above_hull_meV_per_atom": 0, "band_gap_eV": 1.73, "magnetic_order": "ferromagnetic", "kind_of_order_is_decided_in_this_method": false}, "notes_on_the_results": {"notes": ["Both edges belong to the majority spin.", "The remaining notes are on the crystal's structure and ground state.", "The magnetic order is undecided, since the lowest states are too close to rank with confidence."]}, "run_times": {"this_property": ["HSE06 single point with band energies (26 atoms, 16 k-points, bands at 1 k-point, spin-polarised): 70 s on 16 vCPUs (AMD EPYC)."]}}